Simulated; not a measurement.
{"formula": "LaNi6In6", "space_group": "Immm", "property": "relaxed structure and formation energy", "method": {"name": "r²SCAN", "program": "dft", "known_error": "On magnetic metals in our tests, it missed measured formation enthalpies by 0.08 eV per atom and volumes by 2% on average. Its competing phases and elements may have used any of our builds. Put on one zero, their energies agreed within 0.13 meV per atom in nine of ten, but about one magnetic run in fifty ended in another state."}, "notes": ["A learned potential took the relaxation's first steps, and DFT finished it. No distortion of lower symmetry was looked for, except any that an order of spins or orbitals brings, so the crystal may be unstable against one.", "The hull is built from a list of measured and predicted phases of these elements, in the same method. Most of those were relaxed by a learned potential and then loosely by DFT, which in a few left the potential's cell as it was.", "In our tests the cohesive energies of 22 transition metals missed by 0.4 eV per atom on average, and a compound carries its elements' errors in proportion.", "The states at the Fermi level are averaged over about 0.1 eV.", "A label such as Ni1 counts that element's sites, in the structure's order.", "The formation energy is relative to double hcp La, ferromagnetic fcc Ni and tetragonal In.", "Our list of phases has no other structure of this formula, so none was compared."], "caution": "Some of these results are doubtful; see the notes after them.", "values": {"formation_energy_eV_per_atom": -0.23, "energy_above_hull_meV_per_atom": 79, "cohesive_energy_eV_per_atom": 3.79, "band_gap_eV": 0.0, "states_at_fermi_level_per_eV_per_atom": 0.59, "unenhanced_sommerfeld_coefficient_mJ_per_K2_per_mol_of_atoms": 1.4, "density_g_per_cm3": 8.93, "volume_Å3_per_atom": 16.88, "magnetic_order": "antiferromagnetic", "kind_of_order_is_decided_in_this_method": false, "net_moment_μB_per_formula_unit": 0.0, "dimensions_of_bonding": 3, "is_polar": false, "nearest_neighbours_Å": {"Ni–Ni": 2.64, "Ni–In": 2.67, "La–In": 3.02}, "neighbours": {"La": "8 In (2 at 3.02, 4 at 3.15 and 2 at 3.18 Å) and 12 Ni (4 at 3.40 and 8 at 3.48 Å)", "Ni1": "4 Ni at 2.66 Å, 6 In (2 at 2.74, 2 at 2.76 and 2 at 2.79 Å) and 2 La at 3.40 Å [distorted icosahedron]", "Ni2": "4 Ni (2 at 2.64 and 2 at 2.66 Å), 6 In (2 at 2.67, 2 at 2.75 and 2 at 2.77 Å) and 2 La at 3.48 Å [icosahedron]", "In1": "6 Ni (4 at 2.77 and 2 at 2.79 Å), 7 In (1 at 2.95, 2 at 3.25 and 4 at 3.35 Å) and 1 La at 3.02 Å", "In2": "6 Ni (4 at 2.75 and 2 at 2.76 Å), 7 In (1 at 2.86, 2 at 3.02 and 4 at 3.35 Å) and 1 La at 3.18 Å", "In3": "6 Ni (4 at 2.67 and 2 at 2.74 Å), 4 In (2 at 3.02 and 2 at 3.25 Å) and 2 La at 3.15 Å"}, "lowest_mixture_of_other_formulas": [{"formula": "NiIn", "space_group": "P6/mmm", "share_of_atoms": 0.615, "formation_energy_eV_per_atom": -0.222, "structure_is_from": "the Materials Project"}, {"formula": "LaNi2In2", "space_group": "C2/m", "share_of_atoms": 0.385, "formation_energy_eV_per_atom": -0.449, "structure_is_from": "Alexandria"}], "energy_above_that_mixture_meV_per_atom": 79}, "structure": {"cell": {"a": 5.287, "b": 8.997, "c": 9.224}, "sites": [["La", "2a", 0, 0, 0], ["Ni", "4h", 0, 0.2627, 0.5], ["Ni", "8k", 0.25, 0.25, 0.25], ["In", "4g", 0, 0.336, 0], ["In", "4i", 0, 0, 0.3448], ["In", "4j", 0.5, 0, 0.1862]], "relaxed_in": "r²SCAN", "before_relaxation": {"source": "a calculated one from the Alexandria database", "space_group": "Immm", "cell": {"a": 5.331, "b": 9.104, "c": 9.322}, "sites": [["La", "2a", 0, 0, 0], ["Ni", "4h", 0, 0.2634, 0.5], ["Ni", "8k", 0.25, 0.25, 0.25], ["In", "4g", 0, 0.3351, 0], ["In", "4i", 0, 0, 0.3445], ["In", "4j", 0.5, 0, 0.185]]}}, "notes_on_the_results": {"notes": ["The magnetic order is undecided, since the lowest states are too close to rank with confidence. Only some starts reach its moments, and DFT often gives such a metal moments that the real one lacks, so this one's may not be real."]}, "run_times": {"relaxation_and_ground_state": ["The learned potential PET-OMat, first guess at the structure, which DFT may not use (13 atoms): 8 s on 4 vCPUs (Intel Xeon).", "r²SCAN single point, 7 runs (13 atoms): from 12 s (192 k-points, light settings) to 34 s (45 k-points, spin-polarised) on 4 vCPUs, summing to 2.6 min.", "r²SCAN single point, 11 runs: from 8 s (13 atoms, 500 k-points) to 35 s (13 atoms, 500 k-points, spin-polarised) on 16 vCPUs, summing to 3.8 min.", "r²SCAN relaxation, 2 runs: 9 s (13 atoms, 160 k-points, 5 steps) and 33 s (26 atoms, 250 k-points, spin-polarised, 4 steps) on 16 vCPUs.", "r²SCAN single point with band energies (26 atoms, 250 k-points, bands at 120 k-points, spin-polarised): 79 s on 16 vCPUs (AMD EPYC).", "Together these used 1.7 vCPU-hours."]}}